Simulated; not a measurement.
{"step": "Al(CH3)I2* → Al(CH3)I* + I*", "face": "Mo(321)", "about": "Part of a network of reactions for the thermal atomic layer deposition of Mo on itself. The slab was cut from the crystal at rev-vdW-DF2's lattice (a = 3.149 Å), and is 8.2 Å thick, with its lowest 45% of atoms held. It has narrow (110) terraces, between close-packed steps. In rev-vdW-DF2's tests of this slab with Cl, CO and an adatom, a finer k-mesh than the energies' moved an energy of adsorption by up to 0.02 eV (0.9%), a wider cell (where the site was the same) by 0.010 eV (0.5%), and more held layers by 0.007 eV (0.4%), where the percentages are of those energies' mean size.", "method": "Plane-wave PAW DFT in our DFT code. rev-vdW-DF2 made the structures and vibrations, from starts that learned potentials proposed, and r²SCAN+rVV10, optB88-vdW and RPBE are single points on those structures. optB88-vdW is close kin to rev-vdW-DF2, so their agreement shows little, and RPBE has no dispersion, so it binds large fragments too weakly. A star marks what is adsorbed. Each fragment is alone in its cell on a clean face, where a film that grows is crowded and rough. Energies are electronic, with no zero-point energy unless they say so. The slab is Mo66, with its lowest 30 atoms held, in a cell of 1.11 nm² by 25 Å, with a dipole correction. Its k-mesh is 2×2 shifted for structures and 3×3 for energies, which are extrapolated from a Gaussian smearing of 0.2 eV. Each energy had a search for lower electronic states. rev-vdW-DF2's also tested for a magnet, and the other methods have spin only where it found one. Wavenumbers are with the slab held still, so by the reduced mass the stretch of a bond to one of its atoms is too low, by up to about half where that atom is much the lighter. Reactants and products are each at their lowest found, and apart, from runs that aren't among those timed here. Free molecules and solids were relaxed in rev-vdW-DF2 too, in cells and meshes of their own, and each method has one cutoff for them and the slab. Atoms count as bonded within 1.22 times the sum of their covalent radii plus 0.1 Å, and hollows of different stacking aren't told apart.", "search": "The learned potential PET-MAD began 18 scans and 40 guesses with the bonds half made, and refined the lowest, which it also tried at 24 other places. Another learned potential climbed from 32 copies of the lowest tops. DFT tried 1 of the lowest paths, and a lower one may exist. Moves between sites and conformers are taken to be faster than the step. One calculator jumped between all these structures, which is the likely cause of any warning on its trajectory's energy.", "known_errors": ["Against 15 barriers of small molecules on Ru, Rh, Ir and NiAl, derived from measurements (three are those of functionals that match molecular beams, one of them RPBE), the mean absolute error was 0.41 eV (46% of the mean size) in rev-vdW-DF2, 0.50 (55%) in r²SCAN+rVV10, 0.35 (39%) in optB88-vdW and 0.16 (18%) in RPBE. On average rev-vdW-DF2 put the 7 from the gas 0.56 eV (77%) too low, the 5 splittings on the surface 0.29 eV (31%) too low and the 3 recombinations 0.28 eV (22%) too high. In rev-vdW-DF2, 29 differences between them of over 0.2 eV (0.87 on average) were 58% off, and 86% had the right sign. So rev-vdW-DF2 missed our pass mark (0.2 eV and 25%, with differences under 50% off and 85% right in sign). RPBE met it. Trends between faces are barely tested. No measured case had a halogen, a precursor or a large ligand, or was on Mo or a silicide.", "In all 26 whole reactions that were checked against tabulated enthalpies (of metal halides, carbonyls and RuO₄), all four methods put the way from the gaseous precursor to the film too far uphill, by a mean 1.6 to 1.9 eV a molecule (47% to 57% of the mean size). Their spread doesn't show this error, and how it's shared among the steps is unknown.", "A random 162 steps were searched again on PET-MAD alone, about three times as hard and from another seed. In rev-vdW-DF2 its top was over 0.1 eV lower (about 14% of a typical barrier) in 24, and that much higher in 11. Only 10 of the lower ones were converged saddles that lead to the products, and those were at most 0.5 eV lower.", "As a test of the program alone, VASP made r²SCAN+rVV10 single points on the same structures for 1099 steps of smaller fragments without spin. Its barriers differed from our DFT code's by a mean 0.004 eV (0.6% of their mean size), and by at most 0.03."], "outcome": "On the lowest proposed path DFT found no saddle, and its start relaxed straight to the products. The top is no stationary point: DFT relaxed it with its reacting coordinates held where PET-MAD's path was highest, and with springs on any other bond within the adsorbate that was about to part.", "top_above_the_free_molecule_eV": {"rev-vdW-DF2": -3.02, "r²SCAN+rVV10": -3.42, "optB88-vdW": -2.99, "RPBE": -1.81, "range": "1.61 eV, 57% of their mean size (0.43 eV without RPBE)", "signs": "agree"}, "in_rev-vdW-DF2": {"apart": {"I*": "I to 3 Mo"}, "along_the_path": {"top": {"eV_against_the_top_on_the_structures_mesh": 0.0, "parting_Al1–I7_Å": 2.94, "bonded": "Al to 3 Mo; C to 1 Mo; I to 2 Mo"}, "after": {"eV_against_the_top_on_the_structures_mesh": -0.4, "parting_Al1–I7_Å": 5.35, "bonded": "Al to 4 Mo; C to 1 Mo; I to 2 Mo"}}, "at_the_top": {"bonds_to_the_slab_Å": {"Al1–Mo(s)": [2.68, 2.71, 2.75], "C2–Mo(s)": [2.57], "I7–Mo(s)": [2.82, 2.93]}, "own_bonds_Å": {"Al1–C2": 2.04, "C2–H3": 1.1, "C2–H4": 1.13, "C2–H5": 1.1, "Al1–I6": 2.57, "Al1–I7": 2.94}, "bader_charge_e": -0.33, "bader_charges_e": {"Al1": 1.54, "C2": -0.72, "H3": 0.03, "H4": -0.04, "H5": 0.03, "I6": -0.68, "I7": -0.5}, "work_function_eV": {"clean": 4.45, "with_it": 4.42}, "d_band_centre_of_the_bonded_atoms_when_clean_eV": -0.16, "largest_move_of_a_slab_atom_Å": 0.13, "wavenumbers_cm-1": "11i 18 32 51 59 109 114 144 147 163 211 345 517 601 644 1225 1308 1401 2646 2942 3009", "structure_Å": "Al1 0.00 0.00 1.77; C2 -0.24 1.83 2.66; H3 -1.20 1.79 3.20; H4 -0.25 2.84 2.16; H5 0.59 1.91 3.39; I6 -1.52 -1.82 2.77; I7 2.73 -0.75 2.55; Mo(s) -1.01 -0.26 -0.77; Mo(s) 0.01 2.12 0.12; Mo(s) 2.04 0.24 0.00; Mo(s) 3.99 -1.67 0.07"}}, "notes": ["Al(CH3)I2* has no energy, as it relaxed to Al(CH3)I* + I*.", "Al(CH3)I* has no energy, as it relaxed to Al(CH3)* + I*.", "No barrier was sought between the gas and its adsorbed state."], "run_times": ["a search for a fragment's poses with the learned potential PET-MAD (73 atoms): 416 s on 16 vCPUs (AMD EPYC).", "a search for a step's saddles with the learned potential PET-MAD (73 atoms): 1,430 s on 16 vCPUs (Intel Xeon).", "rev-vdW-DF2 search for a saddle and its ends in our DFT code, with the learned potential PET-MAD choosing the steps (73 atoms): 2,219 s on 16 vCPUs (Intel Xeon).", "rev-vdW-DF2 relaxation of a slab in our DFT code (66 atoms): 29 s on 16 vCPUs (AMD EPYC).", "rev-vdW-DF2 single point on a slab in our DFT code, with a search for lower electronic states, 3 runs (66 to 73 atoms): 16 to 513 s each on 16 vCPUs (AMD EPYC, Intel Xeon).", "r²SCAN+rVV10 single point on a slab in our DFT code, with a search for lower electronic states, 2 runs (66 to 73 atoms): 117 to 178 s each on 16 vCPUs (AMD EPYC).", "optB88-vdW single point on a slab in our DFT code, with a search for lower electronic states, 2 runs (66 to 73 atoms): 36 to 129 s each on 16 vCPUs (AMD EPYC, Intel Xeon).", "RPBE single point on a slab in our DFT code, with a search for lower electronic states, 2 runs (66 to 73 atoms): 34 to 54 s each on 16 vCPUs (AMD EPYC).", "searches for saddles and their ends with a learned potential, and not DFT (73 atoms): 11 s on one shared H100.", "rev-vdW-DF2 force constants of an adsorbate by finite differences in our DFT code, 2 runs (73 atoms): 378 to 914 s each on 16 vCPUs (AMD EPYC, Intel Xeon)."]}